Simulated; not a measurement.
{"formula": "PtS2", "space_group": "P-3m1", "property": "an insulator's quasiparticle gap, as photoemission measures it", "method": {"name": "G₀W₀, starting from the crystal as relaxed in r²SCAN+rVV10", "program": "dft", "settings": {"start": "PBE"}, "as_run": ["G₀W₀ from PBE, by the DFT code, on the structure that r²SCAN+rVV10 relaxed in the DFT code, with the screening's full dependence on frequency and without spin–orbit coupling or phonons."], "by_quantity": ["band gap, least direct gap: G₀W₀ from PBE"], "in_general": "One step of many-body perturbation theory corrects a starting functional's band edges for screened exchange and correlation. Excitons, phonons and spin–orbit coupling, which usually lower absorption edges, are left out. Started from r²SCAN it averaged 0.1 eV above 24 simple solids' measured gaps, and started from HSE06 0.3, scattering by 0.2. From r²SCAN, shallow filled d levels left gaps too narrow, by 1.4 eV in CuCl and 0.5 in ZnO, probably partly because our basis is incomplete. The DFT code calculates the quasiparticle levels. Our own scripts extrapolate them in plane waves and k-points, interpolate the corrections onto the crystal's denser bands, and for heavy atoms may estimate spin–orbit coupling from its effect in r²SCAN.", "caveats": ["One step of GW depends on its start. From PBE it usually leaves gaps too narrow, most with shallow filled d levels, or where it more than doubles PBE's gap."]}, "notes": ["G₀W₀ from PBE, by the DFT code, on the structure that r²SCAN+rVV10 relaxed in the DFT code, with the screening's full dependence on frequency and without spin–orbit coupling or phonons."], "caution": "Some of these results are doubtful; see the notes after them.", "values": {"band_gap_by_G₀W₀_from_PBE_in_eV": 1.02, "least_direct_gap_by_G₀W₀_from_PBE_in_eV": 1.32, "excess_of_the_least_direct_gap_over_the_band_gap_by_G₀W₀_from_PBE_in_eV": 0.3}, "structure": {"cell": {"a": 3.552, "c": 5.127}, "sites": [["Pt", "1a", 0, 0, 0], ["S", "2d", "1/3", "2/3", 0.2391]], "relaxed_in": "r²SCAN+rVV10", "starting_structure": "a measured one from the Crystallography Open Database"}, "notes_on_the_results": {"notes": ["Band gap by G₀W₀: 1.02 eV, indirect, from Γ to a point near k = (0.01, 0.28, 0.3). The least direct gap is 1.32 eV, at a point near k = (0, 0.26, 0.28). In r²SCAN+rVV10 the valence-band top is at a point near k = (0, 0.17, 0.17), where G₀W₀'s band is too near its own top to tell which is higher. Here k is in the reciprocal axes of the conventional cell.", "In PBE, G₀W₀'s two edge states lie 0.66 eV apart. With bare exact exchange in place of PBE's exchange and correlation they would lie 5.2 eV apart, so screening takes back 4.2 eV. The quasiparticles' weights Z are 0.73 at the top and 0.75 at the bottom.", "Convergence: 288 k-points, with the screening and the empty bands cut off at 100 eV, give an unconverged 1.18 eV. Extrapolating the mesh, from 144 and 288 points, changes that by −0.01 eV. Extrapolating the basis, by runs with harder PAW files and cutoffs of up to 600 eV on a coarser mesh, changes it by −0.15 eV. An edge lies between the mesh's points, where the correction is interpolated. The numerical error is about ±0.07 eV, mostly from the basis.", "Spin–orbit coupling widens r²SCAN's gap by 0.05 eV."], "on_the_method": {"caveats": ["An edge lies between the mesh's points, where the correction is interpolated. The numerical error is about ±0.07 eV, mostly from the basis."], "uncertainty_of_the_calculation": {"band gap": "0.07 eV"}}}, "run_times": {"this_calculation": ["G₀W₀@PBE quasiparticle energies with their ground state, 5 runs (3 atoms): from 2 s (9 k-points, 142 bands, 100 eV screening cutoff) to 2.9 min (288 k-points, 142 bands, 100 eV screening cutoff) on 4 vCPUs (AMD EPYC), summing to 4.8 min.", "G₀W₀@PBE quasiparticle energies with their ground state (3 atoms, 9 k-points, 1,885 bands, 600 eV screening cutoff): 66 s on 16 vCPUs (AMD EPYC).", "r²SCAN+rVV10 single point with band energies (3 atoms, 450 k-points, bands at 45 k-points): 9 s on 4 vCPUs (Intel Xeon).", "r²SCAN single point, 2 runs (3 atoms): 2 s (240 k-points) and 7 s (864 k-points) on 4 vCPUs (Intel Xeon).", "r²SCAN single point with band energies, 4 runs (3 atoms, 450 k-points): from 3 s (bands at 5 k-points) to 11 s (bands at 232 k-points) on 4 vCPUs (Intel Xeon), summing to 24 s.", "r²SCAN+SOC single point with band energies (3 atoms, 288 k-points, with a search for the band edges over many further k-points): 72 s on 4 vCPUs (Intel Xeon).", "Together these used 45 vCPU-minutes."]}}